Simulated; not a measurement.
{"material": "amorphous La₁O₁.₂₉N₀.₁₄ on InGaAs₂", "family": "amorphous insulators on silicon, germanium and other cubic channels", "design": {"channel": "InGaAs2", "host": "La", "guest": null, "share": 0.3, "nitrogen": 0.1}, "what": "one periodic stack of amorphous La₁O₁.₂₉N₀.₁₄ and InGaAs₂(001), with two interfaces", "formula": "Ga24In24La52As40N8O78", "method": "A stack is periodic, with two abrupt interfaces on InGaAs₂(001), and has no native oxide, interlayer, hydrogen or fixed charge. Both of the channel's faces end in Ga and In. The insulator has just enough extra anions to take the electrons of the faces' cut bonds. The channel is an unstrained, ordered cell of eight atoms, and not a random alloy. The insulator was melted and quenched between the faces by the learned potential PET-MAD, with every mass set to 25 u, under restraints that keep the channel whole, its back bonds free of anions, the anions apart and the film unpolarised. Then r²SCAN relaxed it for up to about eight steps at one k-point, with the channel's inner planes held, and lined up the two sides by the potentials at their atoms. The insulator's edges are medians over 6 cells of the glass alone, which PET-MAD quenched and r²SCAN relaxed. They are from PBE0 with 1/ε∞ of exact exchange, in one snapshot of PET-MAD's zero-point and 300 K vibrations. The channel's edges are HSE06's at r²SCAN's lattice, with the valence edge raised as spin–orbit coupling raises r²SCAN's. The code is our DFT code, but for the channel's lattice and spin–orbit shift and the glass's ε∞, which are VASP's.", "check_against_measurements": {"summary": "This method failed its check, against internal photoemission from one group on 12 channels and photoemission from seven groups on silicon. Between channels, a change in the insulator's conduction edge over the channel's valence edge was 0.68 eV off (root mean square), where 0.5 was allowed and predicting no change gives 0.70. A change of insulator was 0.69 eV off for electrons, against 0.64, and 0.87 for holes, against 0.92. Without silica, both were about twice as far off as predicting no change. Against internal photoemission, the conduction edges of insulators other than silica lay 0.5 eV too low on silicon, on average, and 0.5 eV too high on germanium. Barriers for holes were 0.7 eV too high on average, and Al₂O₃'s and HfO₂'s on silicon 0.9 to 2.3 eV too high. Nine of the alloy channels weren't compared, SiGe among them. The channel's gap, which the barrier for electrons subtracts, is unchecked, as are the density, the permittivity and the bonds.", "properties": {}}, "caveats": ["The potential feels no long-range field, and it sets where the ions near the interface end up, and so the interface's dipole. Melting eight pairs again in r²SCAN moved their mean barriers by up to 0.7 eV, and the standard errors leave that out.", "A stack has a gap if r²SCAN gives it over 0.3 eV at its one k-point. The others are averaged in, and the mean is unsound if they are the majority.", "By our own rule, a cell is partly crystallised if its cations' strongest Bragg peak is over half a perfect crystal's. Glassy ones have 0.15 to 0.4 of it, and some lie between.", "The hybrid's gaps of these glasses can miss those of real films by about 2 eV either way. Silica's is 9.9 eV against a measured 8.9 (Afanas'ev and Stesmans, 2000)."], "this_stack": {"electron_barrier_ev": 2.348, "hole_barrier_ev": 1.049, "r2scan_gap_at_one_k_point_ev": 1.309}, "mean_of_all_stacks": {"electron_barrier_ev": 2.419, "hole_barrier_ev": 0.979, "percent_with_a_gap": 90.0}, "partly_crystallised": false, "strongest_bragg_peak_of_the_cations": 0.333, "mean_atom_of_the_channel_faces": {"bonds_to_insulator_anions": 2.062, "bonds_to_insulator_cations": 0.0, "bonds_along_the_face": 0.0, "share_with_under_four_bonds": 0.062}, "largest_force_left_ev_angstrom": 0.383, "quench_ps": 13.8, "structure_from_learned_potential": {"lattice_angstrom": [[11.782, 0.0, 0.0], [0.0, 11.782, 0.0], [0.0, 0.0, 34.442]], "sites_fractional": [["Ga", 0.9919, 0.0133, 0.4247], ["In", 0.2011, 0.2003, 0.4265], ["Ga", 0.9956, 0.4853, 0.4245], ["In", 0.2477, 0.7862, 0.4311], ["Ga", 0.4819, 0.9966, 0.4189], ["In", 0.767, 0.305, 0.4311], ["Ga", 0.4983, 0.5267, 0.4286], ["In", 0.8071, 0.7682, 0.4335], ["As", 0.1173, 0.3655, 0.3843], ["As", 0.3778, 0.1362, 0.3832], ["As", 0.1054, 0.8804, 0.3834], ["As", 0.3699, 0.6391, 0.3882], ["As", 0.6096, 0.3905, 0.3869], ["As", 0.8695, 0.1421, 0.3869], ["As", 0.6239, 0.8633, 0.3882], ["As", 0.8928, 0.6258, 0.384], ["Ga", 0.9954, 0.2482, 0.3415], ["In", 0.2487, 0.9989, 0.341], ["Ga", 0.0025, 0.7506, 0.3403], ["In", 0.2505, 0.501, 0.3429], ["Ga", 0.503, 0.2563, 0.3416], ["In", 0.7483, 0.0007, 0.3436], ["Ga", 0.5, 0.7488, 0.343], ["In", 0.75, 0.5033, 0.3418], ["As", 0.1151, 0.125, 0.2993], ["As", 0.385, 0.375, 0.2993], ["As", 0.1151, 0.625, 0.2993], ["As", 0.385, 0.875, 0.2993], ["As", 0.6151, 0.125, 0.2993], ["As", 0.885, 0.375, 0.2993], ["As", 0.6151, 0.625, 0.2993], ["As", 0.885, 0.875, 0.2993], ["Ga", 0.0, 0.0, 0.2565], ["In", 0.25, 0.25, 0.2565], ["Ga", 0.0, 0.5, 0.2565], ["In", 0.25, 0.75, 0.2565], ["Ga", 0.5, 0.0, 0.2565], ["In", 0.75, 0.25, 0.2565], ["Ga", 0.5, 0.5, 0.2565], ["In", 0.75, 0.75, 0.2565], ["As", 0.1151, 0.375, 0.2138], ["As", 0.385, 0.125, 0.2138], ["As", 0.1151, 0.875, 0.2138], ["As", 0.385, 0.625, 0.2138], ["As", 0.6151, 0.375, 0.2138], ["As", 0.885, 0.125, 0.2138], ["As", 0.6151, 0.875, 0.2138], ["As", 0.885, 0.625, 0.2138], ["Ga", 0.0, 0.25, 0.171], ["In", 0.25, 0.0, 0.171], ["Ga", 0.0, 0.75, 0.171], ["In", 0.25, 0.5, 0.171], ["Ga", 0.5, 0.25, 0.171], ["In", 0.75, 0.0, 0.171], ["Ga", 0.5, 0.75, 0.171], ["In", 0.75, 0.5, 0.171], ["As", 0.1151, 0.125, 0.1283], ["As", 0.385, 0.375, 0.1283], ["As", 0.1151, 0.625, 0.1283], ["As", 0.385, 0.875, 0.1283], ["As", 0.6151, 0.125, 0.1283], ["As", 0.885, 0.375, 0.1283], ["As", 0.6151, 0.625, 0.1283], ["As", 0.885, 0.875, 0.1283], ["Ga", 0.0073, 0.9915, 0.0861], ["In", 0.2495, 0.2494, 0.0831], ["Ga", 0.0117, 0.4941, 0.0844], ["In", 0.2585, 0.7405, 0.0839], ["Ga", 0.4986, 0.9996, 0.0863], ["In", 0.7508, 0.2493, 0.0871], ["Ga", 0.4973, 0.5031, 0.0851], ["In", 0.7542, 0.7487, 0.0854], ["As", 0.1331, 0.3847, 0.0372], ["As", 0.3919, 0.1231, 0.0405], ["As", 0.131, 0.8702, 0.0386], ["As", 0.3827, 0.6099, 0.037], ["As", 0.6089, 0.3717, 0.0441], ["As", 0.8958, 0.1252, 0.0461], ["As", 0.6153, 0.8746, 0.0437], ["As", 0.898, 0.6277, 0.0405], ["Ga", 0.9951, 0.2641, 0.0029], ["In", 0.2944, 0.9776, 0.994], ["Ga", 0.0494, 0.7124, 0.9971], ["In", 0.2866, 0.4696, 0.9785], ["Ga", 0.5015, 0.2514, 0.9945], ["In", 0.7233, 0.0399, 0.0103], ["Ga", 0.5033, 0.744, 0.0009], ["In", 0.7856, 0.4574, 0.0136], ["La", 0.1387, 0.2616, 0.6929], ["La", 0.8193, 0.0285, 0.5914], ["O", 0.4706, 0.7601, 0.5386], ["La", 0.9206, 0.5433, 0.5154], ["N", 0.9645, 0.113, 0.8181], ["O", 0.8071, 0.7057, 0.6338], ["La", 0.4927, 0.6909, 0.7226], ["La", 0.0038, 0.3578, 0.6071], ["O", 0.0266, 0.8222, 0.8179], ["O", 0.421, 0.8524, 0.9719], ["O", 0.9733, 0.9564, 0.8929], ["O", 0.62, 0.8578, 0.708], ["O", 0.6916, 0.2544, 0.4828], ["La", 0.0392, 0.31, 0.8332], ["La", 0.6395, 0.7559, 0.8452], ["O", 0.7457, 0.8894, 0.8034], ["La", 0.1164, 0.0332, 0.6116], ["La", 0.5352, 0.5024, 0.9284], ["O", 0.6626, 0.3555, 0.907], ["O", 0.1175, 0.3658, 0.7689], ["O", 0.788, 0.9817, 0.9578], ["La", 0.8083, 0.2212, 0.6727], ["La", 0.4818, 0.2398, 0.4837], ["O", 0.6093, 0.5753, 0.8681], ["O", 0.295, 0.7044, 0.7319], ["O", 0.7075, 0.3587, 0.7148], ["O", 0.427, 0.4112, 0.8682], ["O", 0.4845, 0.0805, 0.8037], ["O", 0.6311, 0.3555, 0.8168], ["O", 0.0388, 0.4268, 0.6743], ["O", 0.5185, 0.1498, 0.7158], ["N", 0.8754, 0.3485, 0.979], ["La", 0.8184, 0.9989, 0.8551], ["O", 0.0537, 0.1845, 0.9604], ["La", 0.5788, 0.9786, 0.9271], ["O", 0.9514, 0.1703, 0.6177], ["La", 0.0242, 0.2205, 0.5155], ["O", 0.9124, 0.0578, 0.5289], ["O", 0.4902, 0.3418, 0.5427], ["O", 0.3948, 0.1051, 0.5269], ["La", 0.6192, 0.9774, 0.7624], ["O", 0.1378, 0.9032, 0.5581], ["La", 0.7438, 0.0601, 0.4904], ["O", 0.3161, 0.5583, 0.5329], ["La", 0.252, 0.2009, 0.928], ["O", 0.9446, 0.2392, 0.7218], ["O", 0.884, 0.9242, 0.452], ["La", 0.3101, 0.2444, 0.5743], ["La", 0.1962, 0.8642, 0.7039], ["O", 0.556, 0.5468, 0.6763], ["O", 0.0715, 0.5439, 0.4665], ["O", 0.3171, 0.3056, 0.7171], ["N", 0.0475, 0.5187, 0.8694], ["O", 0.4242, 0.0965, 0.6128], ["La", 0.698, 0.7464, 0.5724], ["O", 0.1721, 0.8412, 0.6412], ["O", 0.2998, 0.5602, 0.8098], ["La", 0.1053, 0.0058, 0.8474], ["La", 0.508, 0.5381, 0.524], ["La", 0.0045, 0.46, 0.9345], ["O", 0.8429, 0.7096, 0.4889], ["O", 0.182, 0.2373, 0.6267], ["La", 0.7497, 0.2719, 0.773], ["O", 0.4366, 0.1074, 0.901], ["O", 0.6811, 0.1077, 0.8852], ["La", 0.4999, 0.5112, 0.8129], ["La", 0.7071, 0.3376, 0.5647], ["O", 0.8672, 0.8402, 0.5682], ["La", 0.5396, 0.2497, 0.8672], ["La", 0.5214, 0.9993, 0.5634], ["La", 0.9846, 0.7071, 0.8759], ["O", 0.54, 0.7041, 0.7865], ["N", 0.789, 0.3688, 0.6265], ["O", 0.8328, 0.6135, 0.7225], ["La", 0.7919, 0.4758, 0.8598], ["N", 0.2127, 0.9791, 0.9386], ["La", 0.505, 0.3636, 0.7009], ["O", 0.6659, 0.8978, 0.5204], ["La", 0.2483, 0.4975, 0.7492], ["La", 0.7464, 0.5342, 0.666], ["La", 0.7892, 0.2269, 0.932], ["La", 0.3783, 0.9922, 0.8501], ["La", 0.9786, 0.849, 0.5142], ["O", 0.6732, 0.1259, 0.5554], ["N", 0.0943, 0.0874, 0.4579], ["O", 0.3776, 0.9502, 0.7091], ["O", 0.5668, 0.6282, 0.4626], ["La", 0.0123, 0.9874, 0.9575], ["O", 0.95, 0.8758, 0.7245], ["O", 0.1632, 0.1281, 0.5518], ["O", 0.1947, 0.1783, 0.8635], ["N", 0.0419, 0.6633, 0.5535], ["La", 0.2374, 0.7254, 0.5507], ["O", 0.6921, 0.5444, 0.5525], ["O", 0.9489, 0.9342, 0.6346], ["La", 0.7813, 0.7527, 0.9519], ["O", 0.1569, 0.0694, 0.7173], ["O", 0.8487, 0.5969, 0.9186], ["La", 0.2662, 0.7675, 0.9337], ["O", 0.628, 0.8966, 0.609], ["O", 0.4522, 0.4912, 0.7465], ["O", 0.8282, 0.6603, 0.8328], ["O", 0.4918, 0.8679, 0.8775], ["O", 0.6155, 0.1501, 0.9754], ["O", 0.375, 0.9089, 0.4475], ["O", 0.6024, 0.6736, 0.9666], ["O", 0.1456, 0.6205, 0.9688], ["La", 0.9966, 0.7506, 0.6131], ["O", 0.4303, 0.4364, 0.4661], ["La", 0.2283, 0.4459, 0.4905], ["La", 0.9682, 0.0601, 0.7513], ["O", 0.8958, 0.4008, 0.4547], ["O", 0.8968, 0.3547, 0.5463], ["La", 0.2373, 0.0101, 0.5027], ["O", 0.7665, 0.0866, 0.7469], ["N", 0.4149, 0.3403, 0.9614], ["O", 0.8793, 0.392, 0.7995], ["O", 0.204, 0.7332, 0.8716], ["O", 0.905, 0.3241, 0.889], ["O", 0.3565, 0.588, 0.9306], ["La", 0.5244, 0.0129, 0.6649], ["La", 0.2495, 0.5158, 0.8758], ["La", 0.3456, 0.1062, 0.7479], ["O", 0.1401, 0.3618, 0.5451], ["O", 0.5604, 0.0464, 0.4619], ["La", 0.8948, 0.7388, 0.7733], ["O", 0.0711, 0.6238, 0.7622], ["O", 0.2699, 0.2505, 0.4799], ["O", 0.9834, 0.784, 0.9543], ["La", 0.9595, 0.4636, 0.7392], ["O", 0.1962, 0.8027, 0.4885], ["O", 0.1909, 0.3945, 0.9299], ["La", 0.2035, 0.7416, 0.8004], ["La", 0.535, 0.815, 0.4802], ["La", 0.8004, 0.8668, 0.6778], ["O", 0.7298, 0.8489, 0.8961], ["O", 0.2522, 0.9431, 0.7982], ["O", 0.728, 0.0501, 0.657]]}, "structure_after_r2scan": {"lattice_angstrom": [[11.782, 0.0, 0.0], [0.0, 11.782, 0.0], [0.0, 0.0, 34.442]], "sites_fractional": [["Ga", 0.9938, 0.0028, 0.4252], ["In", 0.1994, 0.1962, 0.4285], ["Ga", 0.9944, 0.4751, 0.4239], ["In", 0.2425, 0.7778, 0.4292], ["Ga", 0.4811, 0.9917, 0.4167], ["In", 0.7622, 0.2929, 0.4307], ["Ga", 0.4951, 0.5179, 0.4286], ["In", 0.7975, 0.7577, 0.4365], ["As", 0.1154, 0.357, 0.3836], ["As", 0.3777, 0.1372, 0.3835], ["As", 0.1039, 0.8757, 0.3818], ["As", 0.3704, 0.634, 0.3876], ["As", 0.6081, 0.3856, 0.3863], ["As", 0.8724, 0.136, 0.3872], ["As", 0.6233, 0.858, 0.3878], ["As", 0.8925, 0.6237, 0.3853], ["Ga", 0.9933, 0.2449, 0.3411], ["In", 0.2487, 0.9989, 0.3417], ["Ga", 0.9986, 0.747, 0.3403], ["In", 0.2475, 0.4968, 0.3435], ["Ga", 0.5019, 0.2549, 0.3416], ["In", 0.7475, 0.9985, 0.3442], ["Ga", 0.4992, 0.7466, 0.343], ["In", 0.7501, 0.5027, 0.3428], ["As", 0.1151, 0.125, 0.2993], ["As", 0.385, 0.375, 0.2993], ["As", 0.1151, 0.625, 0.2993], ["As", 0.385, 0.875, 0.2993], ["As", 0.6151, 0.125, 0.2993], ["As", 0.885, 0.375, 0.2993], ["As", 0.6151, 0.625, 0.2993], ["As", 0.885, 0.875, 0.2993], ["Ga", 0.0, 0.0, 0.2565], ["In", 0.25, 0.25, 0.2565], ["Ga", 0.0, 0.5, 0.2565], ["In", 0.25, 0.75, 0.2565], ["Ga", 0.5, 0.0, 0.2565], ["In", 0.75, 0.25, 0.2565], ["Ga", 0.5, 0.5, 0.2565], ["In", 0.75, 0.75, 0.2565], ["As", 0.1151, 0.375, 0.2138], ["As", 0.385, 0.125, 0.2138], ["As", 0.1151, 0.875, 0.2138], ["As", 0.385, 0.625, 0.2138], ["As", 0.6151, 0.375, 0.2138], ["As", 0.885, 0.125, 0.2138], ["As", 0.6151, 0.875, 0.2138], ["As", 0.885, 0.625, 0.2138], ["Ga", 0.0, 0.25, 0.171], ["In", 0.25, 0.0, 0.171], ["Ga", 0.0, 0.75, 0.171], ["In", 0.25, 0.5, 0.171], ["Ga", 0.5, 0.25, 0.171], ["In", 0.75, 0.0, 0.171], ["Ga", 0.5, 0.75, 0.171], ["In", 0.75, 0.5, 0.171], ["As", 0.1151, 0.125, 0.1283], ["As", 0.385, 0.375, 0.1283], ["As", 0.1151, 0.625, 0.1283], ["As", 0.385, 0.875, 0.1283], ["As", 0.6151, 0.125, 0.1283], ["As", 0.885, 0.375, 0.1283], ["As", 0.6151, 0.625, 0.1283], ["As", 0.885, 0.875, 0.1283], ["Ga", 0.0077, 0.9901, 0.0859], ["In", 0.25, 0.2487, 0.0832], ["Ga", 0.0114, 0.4934, 0.0843], ["In", 0.2584, 0.7407, 0.084], ["Ga", 0.4984, 0.0005, 0.0857], ["In", 0.7499, 0.2505, 0.0872], ["Ga", 0.4965, 0.5041, 0.0849], ["In", 0.7548, 0.748, 0.0855], ["As", 0.1334, 0.384, 0.0383], ["As", 0.3897, 0.1227, 0.0404], ["As", 0.1276, 0.868, 0.0397], ["As", 0.3807, 0.6111, 0.0377], ["As", 0.6079, 0.3727, 0.0443], ["As", 0.8965, 0.1266, 0.0475], ["As", 0.62, 0.8785, 0.0442], ["As", 0.8976, 0.6269, 0.0422], ["Ga", 0.9957, 0.2625, 0.0037], ["In", 0.2892, 0.9721, 0.9956], ["Ga", 0.0481, 0.7085, 0.9975], ["In", 0.2759, 0.4769, 0.9773], ["Ga", 0.4976, 0.2565, 0.9951], ["In", 0.7256, 0.0457, 0.0095], ["Ga", 0.5031, 0.7488, 0.0036], ["In", 0.7851, 0.4589, 0.0136], ["La", 0.1381, 0.2427, 0.6938], ["La", 0.8277, 0.008, 0.5921], ["O", 0.4245, 0.8101, 0.5354], ["La", 0.9131, 0.5214, 0.5143], ["N", 0.9617, 0.1138, 0.8183], ["O", 0.8087, 0.6706, 0.6256], ["La", 0.4935, 0.6742, 0.721], ["La", 0.0109, 0.3335, 0.6074], ["O", 0.0231, 0.8214, 0.8125], ["O", 0.4274, 0.8621, 0.9747], ["O", 0.971, 0.9425, 0.8914], ["O", 0.6151, 0.8323, 0.7029], ["O", 0.6901, 0.2387, 0.4821], ["La", 0.031, 0.3119, 0.8313], ["La", 0.625, 0.7625, 0.8453], ["O", 0.7326, 0.8949, 0.8073], ["La", 0.1209, 0.0156, 0.6114], ["La", 0.5277, 0.5129, 0.9303], ["O", 0.6611, 0.366, 0.9121], ["O", 0.1089, 0.3616, 0.7668], ["O", 0.7937, 0.003, 0.9559], ["La", 0.7985, 0.1979, 0.676], ["La", 0.479, 0.2252, 0.4816], ["O", 0.6007, 0.5837, 0.8698], ["O", 0.2939, 0.6903, 0.7291], ["O", 0.7084, 0.3495, 0.7162], ["O", 0.4191, 0.4208, 0.8706], ["O", 0.4909, 0.0629, 0.793], ["O", 0.6255, 0.3587, 0.8208], ["O", 0.0446, 0.4135, 0.6727], ["O", 0.521, 0.1288, 0.707], ["N", 0.8764, 0.3479, 0.9806], ["La", 0.812, 0.0028, 0.8562], ["O", 0.0524, 0.1823, 0.9614], ["La", 0.5702, 0.9897, 0.9282], ["O", 0.9587, 0.1449, 0.6183], ["La", 0.0341, 0.2015, 0.5155], ["O", 0.9162, 0.047, 0.5275], ["O", 0.4977, 0.3245, 0.5415], ["O", 0.3972, 0.0964, 0.5247], ["La", 0.6359, 0.9664, 0.7555], ["O", 0.1396, 0.8882, 0.5563], ["La", 0.747, 0.0411, 0.4899], ["O", 0.3387, 0.5576, 0.5388], ["La", 0.2503, 0.2004, 0.9277], ["O", 0.9501, 0.2225, 0.7193], ["O", 0.8864, 0.9104, 0.4513], ["La", 0.3153, 0.2242, 0.5745], ["La", 0.2063, 0.836, 0.6938], ["O", 0.5482, 0.5249, 0.6747], ["O", 0.0725, 0.5224, 0.4667], ["O", 0.3179, 0.2814, 0.7197], ["N", 0.0392, 0.5233, 0.8692], ["O", 0.4182, 0.0686, 0.6095], ["La", 0.7198, 0.7275, 0.5642], ["O", 0.1976, 0.7906, 0.6312], ["O", 0.2906, 0.5577, 0.8086], ["La", 0.1022, 0.0023, 0.8455], ["La", 0.5194, 0.511, 0.5226], ["La", 0.9996, 0.4615, 0.9344], ["O", 0.8377, 0.6957, 0.4912], ["O", 0.1861, 0.2156, 0.6281], ["La", 0.745, 0.2731, 0.7772], ["O", 0.4335, 0.1143, 0.9028], ["O", 0.6748, 0.1155, 0.8853], ["La", 0.492, 0.5117, 0.8137], ["La", 0.7145, 0.3088, 0.563], ["O", 0.8803, 0.8275, 0.5667], ["La", 0.5375, 0.2653, 0.8742], ["La", 0.5236, 0.9787, 0.5602], ["La", 0.9837, 0.7128, 0.8751], ["O", 0.5406, 0.6948, 0.7857], ["N", 0.7808, 0.3404, 0.6268], ["O", 0.8316, 0.6111, 0.7151], ["La", 0.7863, 0.4831, 0.8613], ["N", 0.2147, 0.9786, 0.9396], ["La", 0.5031, 0.346, 0.7029], ["O", 0.6602, 0.8724, 0.514], ["La", 0.2445, 0.4886, 0.7482], ["La", 0.7387, 0.51, 0.6616], ["La", 0.7907, 0.2278, 0.9329], ["La", 0.3822, 0.0184, 0.8444], ["La", 0.9936, 0.8229, 0.5116], ["O", 0.6833, 0.1017, 0.5542], ["N", 0.0993, 0.0738, 0.458], ["O", 0.3773, 0.9219, 0.7014], ["O", 0.5662, 0.6179, 0.4627], ["La", 0.0131, 0.9839, 0.956], ["O", 0.8851, 0.8751, 0.7304], ["O", 0.1685, 0.1096, 0.5522], ["O", 0.2095, 0.1641, 0.8622], ["N", 0.0433, 0.6412, 0.5505], ["La", 0.2516, 0.7235, 0.5587], ["O", 0.7036, 0.5203, 0.5482], ["O", 0.9668, 0.9008, 0.6373], ["La", 0.7744, 0.7556, 0.9505], ["O", 0.1535, 0.0399, 0.7124], ["O", 0.8434, 0.6009, 0.9198], ["La", 0.3082, 0.7946, 0.9204], ["O", 0.642, 0.8728, 0.6032], ["O", 0.4489, 0.478, 0.7477], ["O", 0.8174, 0.6687, 0.8353], ["O", 0.4583, 0.8702, 0.8803], ["O", 0.6114, 0.1537, 0.9765], ["O", 0.3673, 0.9058, 0.4429], ["O", 0.5986, 0.6754, 0.9691], ["O", 0.129, 0.6027, 0.9708], ["La", 0.002, 0.7191, 0.6102], ["O", 0.4284, 0.4265, 0.4661], ["La", 0.2272, 0.4473, 0.4989], ["La", 0.9641, 0.0455, 0.7515], ["O", 0.8851, 0.3984, 0.4524], ["O", 0.9042, 0.3345, 0.5457], ["La", 0.246, 0.9878, 0.5029], ["O", 0.7669, 0.0983, 0.7479], ["N", 0.4094, 0.3454, 0.9623], ["O", 0.8762, 0.399, 0.7989], ["O", 0.1971, 0.7356, 0.8678], ["O", 0.8997, 0.3232, 0.8879], ["O", 0.3479, 0.599, 0.9316], ["La", 0.528, 0.9868, 0.6596], ["La", 0.2401, 0.5233, 0.876], ["La", 0.3484, 0.0796, 0.741], ["O", 0.15, 0.3469, 0.5513], ["O", 0.5566, 0.035, 0.4611], ["La", 0.8866, 0.723, 0.773], ["O", 0.0656, 0.6199, 0.758], ["O", 0.2587, 0.2531, 0.4819], ["O", 0.9715, 0.7852, 0.9589], ["La", 0.9556, 0.456, 0.734], ["O", 0.1957, 0.7874, 0.4868], ["O", 0.1865, 0.3934, 0.9284], ["La", 0.2002, 0.7415, 0.797], ["La", 0.5152, 0.8043, 0.4772], ["La", 0.7955, 0.8268, 0.6734], ["O", 0.7065, 0.8593, 0.8981], ["O", 0.2537, 0.9465, 0.7979], ["O", 0.7325, 0.0214, 0.6578]]}, "definitions": "The barrier for holes is the channel's valence edge less the insulator's, and that for electrons is the insulator's conduction edge less the channel's. By our own rule, the glass's valence edge passes over one filled level for every 20 anions, which in oxides usually puts it 0.2 to 0.7 eV under the highest, and with nitrogen can put it further. Its conduction edge passes over up to as many empty levels that are spread over fewer than ten atoms.", "run_times": ["r²SCAN and HSE06 on the channel's crystal in our DFT code (8 atoms): 279 s on 16 vCPUs (AMD EPYC).", "melt, quench and vibrations of the glass with PET-MAD, 6 runs (90 atoms): 1,530 to 3,086 s each on 4 vCPUs (AMD EPYC).", "r²SCAN relaxation of the glass in our DFT code, 6 runs (90 atoms): 169 to 448 s each on 16 vCPUs (AMD EPYC, Intel Xeon).", "levels of the glass in our DFT code, once with HSE06 and twice with dielectric-dependent PBE0, 6 runs (90 atoms): 265 to 980 s each on 16 vCPUs (AMD EPYC, Intel Xeon).", "melt and quench of the insulator on the channel with PET-MAD, 10 runs (226 atoms): 776 to 1,636 s each on 16 vCPUs (AMD EPYC).", "r²SCAN relaxation of the stack in our DFT code, 10 runs (226 atoms): 443 to 920 s each on 16 vCPUs (AMD EPYC, Intel Xeon)."]}